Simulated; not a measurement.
{"formula": "Pd9InSb2", "space_group": "P4/mmm", "property": "Bader charges", "method": {"name": "r²SCAN, with Bader's analysis of the density", "program": "our DFT code", "known_error": "In our tests on over 100 crystals, our DFT code's and VASP's mean charges of an element differed by 0.01 e in the median, and by about 0.3 e at most, in perchlorates, where our DFT code's match a calculation with all the electrons."}, "notes": ["Sites are numbered by element in the order of the structure's list, and are given only where an element's atoms differ by 0.05 e or more.", "A Bader charge is not an oxidation state: in a salt it's usually smaller, and in an alloy it also counts how the atoms share the space.", "Our own script averages the atoms' charges, and gives any maximum of the density on a bond between two like atoms of a non-metal or metalloid to those atoms.", "Electrons between the atoms, as in an electride, count as an atom's unless the density has a maximum there.", "The values leave out spin–orbit coupling."], "structure": {"cell": {"a": 4.015, "c": 12.008}, "sites": [["Pd", "1a", 0, 0, 0], ["Pd", "2e", 0, 0.5, 0.5], ["Pd", "2g", 0, 0, 0.3361], ["Pd", "4i", 0, 0.5, 0.168], ["In", "1c", 0.5, 0.5, 0], ["Sb", "2h", 0.5, 0.5, 0.329]], "relaxed_in": "r²SCAN", "starting_structure": "a calculated one from the Alexandria database"}, "values": {"mean_charges_e": {"Pd": -0.24, "In": 0.81, "Sb": 0.66}, "charges_of_unlike_sites_e": {"Pd1": -0.29, "Pd2": -0.2, "Pd3": -0.21, "Pd4": -0.26}, "mean_basin_volumes_Å3": {"Pd": 16.1, "In": 14.9, "Sb": 17.0}}, "ground_state": {"method": "r²SCAN", "program": "our DFT code", "energy_above_hull_meV_per_atom": 21, "magnetic_order": "none"}, "run_times": {"this_property": ["Our DFT code, r²SCAN single point with Bader charges (12 atoms, 432 k-points): 34 s on 4 vCPUs (AMD EPYC)."]}}